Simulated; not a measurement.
{"series": "the step the O vacancy + H₂ → 2 H on its cations, at the O vacancy of SnO in a stack of amorphous Al₂O₃ on SnO(001), by its depth at interface 1, SnO(001) under amorphous Al₂O₃", "what_changes": "its depth, and with it the local bonds and strain, which differ from site to site", "about": "These values are gathered from the members' own records, and the series may have further members that aren't given here. A pair of members is compared in the methods that have both. The methods disagree on it if two put it in opposite orders, each by more than any stated margin, and it's otherwise too close to tell if one is within that margin. Signs are counted likewise. A percentage is null where the mean size is within the margin. Agreement between methods doesn't show that they're right.", "quantities": [{"quantity": "the barrier from the start, in eV", "methods_and_checks": ["Plane-wave PAW DFT, with waves that fade out about a cutoff of 510 eV and end at 561, the one k-point (¼, ¼, ¼) and 0.01 eV of Gaussian smearing. A learned potential proposed each route, and r²SCAN and HSE06 each relaxed its ends and its elastic band, unless a member's note says otherwise. The other hybrids are single points on HSE06's path, and the other functionals on r²SCAN's. Each member has its own lowest route, so the partner atoms can differ, as well as what the series changes. A route has a start and an end. Each is this route's own local minimum, with the reactants or the products side by side, and their lowest form can lie well under it. A site alone was relaxed once from the clean stack's structure, with no search for lower forms. In this stack r²SCAN has rVV10 and HSE06 has D3(BJ), and the others have no dispersion. Against 10 measured activation energies of H₂'s reaction with dangling bonds and of the H's loss, with zero-point terms, HSE06 was 0.35 eV off on average (16% of their size). That missed our marks, but beat predicting no change between like cases. The others' mean misses were: HISS 0.36 eV (17%), r²SCAN 0.39 eV (18%). At the Si and Ge of a channel, its barriers counted from H₂ in the gas were on average 0.33 eV too low (21%), and its energies to free an H atom 0.48 eV too high (18%). Some of the measured barriers count from H₂ dissolved in the oxide, which could move that first error by 0.1 eV (6%) either way. Those are all in Si, SiGe, SiC or SiO₂, and no other material's, passivant's or step's energy was checked."], "members": [{"member": "at a depth of 2.7 Å (O89, which was bonded to four Sn)", "HSE06": 1.13, "HISS": 1.14, "r²SCAN": 1.06, "RPBE": 1.03}, {"member": "at a depth of 7.6 Å (O58, which was bonded to four Sn)", "HSE06": 0.25, "HISS": 0.42, "r²SCAN": 0.25, "RPBE": 0.23}], "agreement": {"margin": 0.05, "all methods": {"on_each_member's_sign": {"agree": 2, "disagree": 0}, "on_each_pair's_order": {"agree": 1, "disagree": 0}}, "HISS against HSE06": {"on_each_member's_sign": {"agree": 2, "disagree": 0}, "on_each_pair's_order": {"agree": 1, "disagree": 0}, "mean_difference": 0.09, "mean_absolute_difference_as_percent_of_the_mean_size": 13.0, "mean_absolute_difference_in_changes_between_members_as_percent_of_their_mean_size": 18.2}, "r²SCAN against HSE06": {"on_each_member's_sign": {"agree": 2, "disagree": 0}, "on_each_pair's_order": {"agree": 1, "disagree": 0}, "mean_difference": -0.035, "mean_absolute_difference_as_percent_of_the_mean_size": 5.1, "mean_absolute_difference_in_changes_between_members_as_percent_of_their_mean_size": 8.0}, "RPBE against HSE06": {"on_each_member's_sign": {"agree": 2, "disagree": 0}, "on_each_pair's_order": {"agree": 1, "disagree": 0}, "mean_difference": -0.06, "mean_absolute_difference_as_percent_of_the_mean_size": 8.7, "mean_absolute_difference_in_changes_between_members_as_percent_of_their_mean_size": 9.1}}}, {"quantity": "the reverse barrier, in eV", "methods_and_checks": ["Plane-wave PAW DFT, with waves that fade out about a cutoff of 510 eV and end at 561, the one k-point (¼, ¼, ¼) and 0.01 eV of Gaussian smearing. A learned potential proposed each route, and r²SCAN and HSE06 each relaxed its ends and its elastic band, unless a member's note says otherwise. The other hybrids are single points on HSE06's path, and the other functionals on r²SCAN's. Each member has its own lowest route, so the partner atoms can differ, as well as what the series changes. A route has a start and an end. Each is this route's own local minimum, with the reactants or the products side by side, and their lowest form can lie well under it. A site alone was relaxed once from the clean stack's structure, with no search for lower forms. In this stack r²SCAN has rVV10 and HSE06 has D3(BJ), and the others have no dispersion. Against 10 measured activation energies of H₂'s reaction with dangling bonds and of the H's loss, with zero-point terms, HSE06 was 0.35 eV off on average (16% of their size). That missed our marks, but beat predicting no change between like cases. The others' mean misses were: HISS 0.36 eV (17%), r²SCAN 0.39 eV (18%). At the Si and Ge of a channel, its barriers counted from H₂ in the gas were on average 0.33 eV too low (21%), and its energies to free an H atom 0.48 eV too high (18%). Some of the measured barriers count from H₂ dissolved in the oxide, which could move that first error by 0.1 eV (6%) either way. Those are all in Si, SiGe, SiC or SiO₂, and no other material's, passivant's or step's energy was checked."], "members": [{"member": "at a depth of 2.7 Å (O89, which was bonded to four Sn)", "HSE06": 0.94, "HISS": 0.94, "r²SCAN": 0.93, "RPBE": 0.82}, {"member": "at a depth of 7.6 Å (O58, which was bonded to four Sn)", "HSE06": 0.99, "HISS": 1.13, "r²SCAN": 1.01, "RPBE": 0.85}], "agreement": {"margin": 0.05, "all methods": {"on_each_member's_sign": {"agree": 2, "disagree": 0}, "on_each_pair's_order": {"agree": 0, "disagree": 0, "too_close_to_tell": 1}}, "HISS against HSE06": {"on_each_member's_sign": {"agree": 2, "disagree": 0}, "on_each_pair's_order": {"agree": 0, "disagree": 0, "too_close_to_tell": 1}, "mean_difference": 0.07, "mean_absolute_difference_as_percent_of_the_mean_size": 7.3, "mean_absolute_difference_in_changes_between_members_as_percent_of_their_mean_size": 280.0}, "r²SCAN against HSE06": {"on_each_member's_sign": {"agree": 2, "disagree": 0}, "on_each_pair's_order": {"agree": 0, "disagree": 0, "too_close_to_tell": 1}, "mean_difference": 0.005, "mean_absolute_difference_as_percent_of_the_mean_size": 1.6, "mean_absolute_difference_in_changes_between_members_as_percent_of_their_mean_size": 60.0}, "RPBE against HSE06": {"on_each_member's_sign": {"agree": 2, "disagree": 0}, "on_each_pair's_order": {"agree": 0, "disagree": 0, "too_close_to_tell": 1}, "mean_difference": -0.13, "mean_absolute_difference_as_percent_of_the_mean_size": 13.5, "mean_absolute_difference_in_changes_between_members_as_percent_of_their_mean_size": 40.0}}}, {"quantity": "the reaction energy, in eV", "methods_and_checks": ["Plane-wave PAW DFT, with waves that fade out about a cutoff of 510 eV and end at 561, the one k-point (¼, ¼, ¼) and 0.01 eV of Gaussian smearing. A learned potential proposed each route, and r²SCAN and HSE06 each relaxed its ends and its elastic band, unless a member's note says otherwise. The other hybrids are single points on HSE06's path, and the other functionals on r²SCAN's. Each member has its own lowest route, so the partner atoms can differ, as well as what the series changes. A route has a start and an end. Each is this route's own local minimum, with the reactants or the products side by side, and their lowest form can lie well under it. A site alone was relaxed once from the clean stack's structure, with no search for lower forms. In this stack r²SCAN has rVV10 and HSE06 has D3(BJ), and the others have no dispersion. Against 10 measured activation energies of H₂'s reaction with dangling bonds and of the H's loss, with zero-point terms, HSE06 was 0.35 eV off on average (16% of their size). That missed our marks, but beat predicting no change between like cases. The others' mean misses were: HISS 0.36 eV (17%), r²SCAN 0.39 eV (18%). At the Si and Ge of a channel, its barriers counted from H₂ in the gas were on average 0.33 eV too low (21%), and its energies to free an H atom 0.48 eV too high (18%). Some of the measured barriers count from H₂ dissolved in the oxide, which could move that first error by 0.1 eV (6%) either way. Those are all in Si, SiGe, SiC or SiO₂, and no other material's, passivant's or step's energy was checked."], "members": [{"member": "at a depth of 2.7 Å (O89, which was bonded to four Sn)", "HSE06": 0.19, "HISS": 0.19, "r²SCAN": 0.14, "RPBE": 0.21}, {"member": "at a depth of 7.6 Å (O58, which was bonded to four Sn)", "HSE06": -0.73, "HISS": -0.71, "r²SCAN": -0.76, "RPBE": -0.62}], "agreement": {"margin": 0.05, "all methods": {"on_each_member's_sign": {"agree": 2, "disagree": 0}, "on_each_pair's_order": {"agree": 1, "disagree": 0}}, "HISS against HSE06": {"on_each_member's_sign": {"agree": 2, "disagree": 0}, "on_each_pair's_order": {"agree": 1, "disagree": 0}, "mean_difference": 0.01, "mean_absolute_difference_as_percent_of_the_mean_size": 2.2, "mean_absolute_difference_in_changes_between_members_as_percent_of_their_mean_size": 2.2}, "r²SCAN against HSE06": {"on_each_member's_sign": {"agree": 2, "disagree": 0}, "on_each_pair's_order": {"agree": 1, "disagree": 0}, "mean_difference": -0.04, "mean_absolute_difference_as_percent_of_the_mean_size": 8.7, "mean_absolute_difference_in_changes_between_members_as_percent_of_their_mean_size": 2.2}, "RPBE against HSE06": {"on_each_member's_sign": {"agree": 2, "disagree": 0}, "on_each_pair's_order": {"agree": 1, "disagree": 0}, "mean_difference": 0.065, "mean_absolute_difference_as_percent_of_the_mean_size": 14.1, "mean_absolute_difference_in_changes_between_members_as_percent_of_their_mean_size": 9.8}}}, {"quantity": "the top's height over the separated reactants, with the site neutral, any molecule in the gas and any carrier at the band edge of SnO, in eV", "methods_and_checks": ["Plane-wave PAW DFT, with waves that fade out about a cutoff of 510 eV and end at 561, the one k-point (¼, ¼, ¼) and 0.01 eV of Gaussian smearing. A learned potential proposed each route, and r²SCAN and HSE06 each relaxed its ends and its elastic band, unless a member's note says otherwise. The other hybrids are single points on HSE06's path, and the other functionals on r²SCAN's. Each member has its own lowest route, so the partner atoms can differ, as well as what the series changes. A route has a start and an end. Each is this route's own local minimum, with the reactants or the products side by side, and their lowest form can lie well under it. A site alone was relaxed once from the clean stack's structure, with no search for lower forms. In this stack r²SCAN has rVV10 and HSE06 has D3(BJ), and the others have no dispersion. Against 10 measured activation energies of H₂'s reaction with dangling bonds and of the H's loss, with zero-point terms, HSE06 was 0.35 eV off on average (16% of their size). That missed our marks, but beat predicting no change between like cases. The others' mean misses were: HISS 0.36 eV (17%), r²SCAN 0.39 eV (18%). At the Si and Ge of a channel, its barriers counted from H₂ in the gas were on average 0.33 eV too low (21%), and its energies to free an H atom 0.48 eV too high (18%). Some of the measured barriers count from H₂ dissolved in the oxide, which could move that first error by 0.1 eV (6%) either way. Those are all in Si, SiGe, SiC or SiO₂, and no other material's, passivant's or step's energy was checked."], "members": [{"member": "at a depth of 2.7 Å (O89, which was bonded to four Sn)", "HSE06": 1.03, "HISS": 1.2, "r²SCAN": 1.0}, {"member": "at a depth of 7.6 Å (O58, which was bonded to four Sn)"}]}]}